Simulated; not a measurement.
{"title": "Diffusion of Ta through hexagonal VN, by V vacancies", "series": ["Guests in hexagonal VN, on the V site", "Ta in conducting nitrides, on a metal's site"], "method": "Plane-wave PAW DFT in our DFT code, in a neutral periodic cell of the ideal crystal, of fixed size, at 0 K, with no zero-point energy or spin–orbit coupling. The learned potential PET-OMat-S 1.0 proposed starting structures, and gives none of the values. r²SCAN relaxed them with quicker settings: a 2×2×2 k-mesh, a smearing of 0.2 eV, coarser grids, larger cores for a host's late metals, and plane waves that fade out around 390 eV. r²SCAN's energies are single points at those structures, on a 6×6×6 mesh (interpolated from a coarser one) with that cutoff at 510 eV and a search for lower electronic and magnetic states, and are extrapolated from a smearing of 0.1 eV to none. PBEsol, RPBE and optB86b-vdW gave single points on the coarse mesh, with spin only where r²SCAN has moments and with those structures stretched to each one's own lattice, and take r²SCAN's correction for the mesh. Tantalum has 13 valence electrons.", "search": "The potential found 8 forms and tried 24 paths between them. r²SCAN then made 6 relaxations, screened the saddles that could matter by single points, and made 4 climbing-image elastic bands, from bent starts. No saddle's vibrations were calculated. The search allows one vacancy, within 4.8 Å of the guest, and at most one host atom on a wrong site, so it leaves out clusters of vacancies. This is diffusion through the perfect lattice, while in a real film grain boundaries are often much faster.", "definitions": "The migration barrier is the highest saddle of the lowest path found on which the guest can travel without end, over the defect's lowest form. The pair has to travel as a whole, so the vacancy must also get round the guest, or leave it and come back. A binding energy is positive where the two attract. The activation energies are the highest saddle over the lone guest on its site, with and without the cost of making the vacancy, and hold at low temperature while few guests are paired. But where a vacancy costs less than the binding energy, most guests on these sites are paired in equilibrium, so the one with equilibrium vacancies counts from the pair, and equals the migration barrier. Clusters aren't allowed for. A guest that prefers another sort of site has to pay that difference too. A removed host atom goes to a reservoir at either of two limits. Each is where the host meets that pure element (body-centred cubic V; N₂ gas) or, if that comes first, where the other element's vacancies cost nothing. Each method has its own limits, which are named as in r²SCAN. These are outer bounds, which ignore antisites, the host's other compounds and any that the guest would form. A relaxation volume is by how much the defect would swell the crystal at a fixed shape (which the bulk modulus also assumes), and directions are on the conventional cell's three axes.", "known_errors": "Against measurements, the main method's activation energies with equilibrium vacancies, taken at a pure element's chemical potential or midway between the two and not at these records' narrower limits, were 51% off on average (2.25 eV, and at worst 101% too high, for Mo in MoSi₂) for 10 cases in TiC, ZrC, NbC, NiAl, MoSi₂, TiSi₂, CoSi₂ and TiN, and 9 were too high. That misses our mark for the values. The other functionals erred alike. The cell's size and the search's limits explain a part. The rest, which wasn't tested, is probably that real samples are off stoichiometry, and diffuse by clusters of defects or along boundaries. So diffusion in a real film may be many decades faster. The barrier wasn't checked apart from the other terms. In tests, a final mesh 1.6 times as dense moved 9 barriers by 0.01 eV on average (0.4% of their size, and 0.03 eV at most), and 21 vacancies' formation energies by 0.03 eV on average (1.4% of their size, and 0.13 eV at most). Cells of twice the size moved 14 barriers by 0.09 eV on average (3.0% of their size, and 0.39 eV at most), and 12 vacancies' formation energies by 0.07 eV on average (2.3% of their size, and 0.29 eV at most). VASP in our DFT code's place moved 7 barriers by 0.01 eV on average (0.3% of their size, and 0.02 eV at most), and 4 vacancies' formation energies by 0.01 eV on average (0.3% of their size, and 0.02 eV at most). The search can miss a lower path or form. Of 53 routes that a test searched again, twice as hard and with other potentials, 4 ended with a saddle or a resting form over 0.1 eV lower, and 2 with one that much higher, by up to 23% of the barrier. Binding energies are less sure in proportion. The denser mesh moved 7 of them by 0.03 eV on average (9% of their size, and 0.06 eV at most), and the larger cells moved 10 by 0.04 eV (10%, and 0.14 eV at most).", "host": {"name": "hexagonal VN", "structure": "WC type", "space_group": "P-6m2 (187)", "r²SCAN lattice constants, Å": [2.728, 2.728, 2.633], "r²SCAN bulk modulus, GPa": 359, "supercell": "128 sites, at least 10.53 Å from their images", "formation energy, eV per atom": {"r²SCAN": -1.35, "PBEsol": -1.38, "RPBE": -0.97, "optB86b-vdW": -1.37}, "r²SCAN mean Bader charges, e": {"V": 1.49, "N": -1.49}, "r²SCAN chemical potentials, in eV from the pure elements'": {"V-rich": {"V": 0.0, "N": -2.71}, "N-rich": {"V": -2.71, "N": 0.0}}}, "values": {"migration barrier, eV": {"r²SCAN": 3.12, "PBEsol": 3.24, "RPBE": 3.03, "optB86b-vdW": 3.15}, "vacancy's formation energy, eV": {"against pure V": {"r²SCAN": 4.66, "PBEsol": 4.79, "RPBE": 4.03, "optB86b-vdW": 4.69}, "V-rich": {"r²SCAN": 4.66, "PBEsol": 4.79, "RPBE": 4.03, "optB86b-vdW": 4.69}, "N-rich": {"r²SCAN": 1.95, "PBEsol": 2.03, "RPBE": 2.08, "optB86b-vdW": 1.96}}, "activation energy with equilibrium vacancies, eV": {"V-rich": {"r²SCAN": 7.16, "PBEsol": 7.4, "RPBE": 6.5, "optB86b-vdW": 7.25}, "N-rich": {"r²SCAN": 4.45, "PBEsol": 4.64, "RPBE": 4.55, "optB86b-vdW": 4.51}}, "binding energy of the lowest pair, eV": {"r²SCAN": 0.62, "PBEsol": 0.63, "RPBE": 0.57, "optB86b-vdW": 0.6}, "activation energy at a fixed concentration of vacancies, eV": {"r²SCAN": 2.5, "PBEsol": 2.61, "RPBE": 2.47, "optB86b-vdW": 2.55}, "r²SCAN binding energy of a pair 4.72 Å apart, partly with the quicker settings, eV": 0.05, "the path's highest hop that moves the guest": {"in which": "the guest moves 2.6 Å", "its top over the lowest pair, eV": {"r²SCAN": 3.12, "PBEsol": 3.24, "RPBE": 3.03, "optB86b-vdW": 3.15}}, "directions": "That barrier is for travel within the (0 0 1) plane or any equivalent. A vacancy that goes further than 4.8 Å from the guest wasn't tried, and might open more directions at that barrier.", "migration barrier in all three dimensions (an upper bound), eV": {"r²SCAN": 3.97, "PBEsol": 3.75, "RPBE": 3.53, "optB86b-vdW": 3.74}, "agreement": "r²SCAN, PBEsol, RPBE and optB86b-vdW put the migration barrier from 3.03 to 3.24 eV, a spread of 7% of r²SCAN's value."}, "rates": {"about": "Each is log₁₀ of a rate in s⁻¹, as ν exp(−E/kT) with that functional's energy. ν is 3.3 THz, the frequency in a sine-shaped well of the limiting hop's r²SCAN height, length and mass. That leaves out the entropy and the number of equivalent hops, which can add two or more decades, and an error of 0.1 eV is 0.75 decades at 400 °C.", "one pair's passages over the highest saddle": {"100 °C": {"r²SCAN": -29.6, "PBEsol": -31.2, "RPBE": -28.5, "optB86b-vdW": -30.1}, "400 °C": {"r²SCAN": -10.8, "PBEsol": -11.7, "RPBE": -10.2, "optB86b-vdW": -11.1}, "800 °C": {"r²SCAN": -2.1, "PBEsol": -2.7, "RPBE": -1.7, "optB86b-vdW": -2.3}}}, "the lowest form, in r²SCAN": {"form": "The guest is on a site of V, 0.15 Å from its centre. Empty site: V (2.5 Å from the guest).", "guest's nearest atoms' distances, Å": {"N": [2.07, 2.07, 2.07, 2.17, 2.17, 2.17]}, "guest's Bader charge, e": 2.03, "guest's Bader volume, Å³": 10.4, "guest's moment, μB": 0.0, "relaxation volume, Å³": 2.6, "atoms around the guest (x y z from it, Å)": "N 0.00 1.72 1.15; N 1.49 -0.86 1.15; N -1.49 -0.86 1.15; N 1.37 -0.79 -1.47; N 0.00 1.59 -1.47; N -1.37 -0.79 -1.47; V -1.37 2.40 -0.15; V -1.39 -2.39 -0.15; V -2.77 -0.01 -0.15; V 1.37 2.40 -0.15; V 2.77 -0.01 -0.15; V 1.39 -2.39 -0.15; V 0.00 0.00 -2.81; N 2.72 1.57 1.18; N 0.00 -3.15 1.18; N -2.73 1.57 1.18; N 2.73 1.58 -1.47; N 0.00 -3.15 -1.47; N -2.73 1.58 -1.47"}, "the highest saddle, in r²SCAN": {"on a hop in which": "the guest moves 2.6 Å", "guest's nearest atoms' distances, Å": {"N": [1.94, 1.94, 2.16, 2.16, 2.44, 2.44], "V": [2.34]}, "guest's Bader charge, e": 2.23, "guest's Bader volume, Å³": 10.7, "guest's moment, μB": 0.0, "relaxation volume, Å³": 4.9, "atoms around the guest (x y z from it, Å)": "N 0.31 -1.24 1.47; N 0.31 -1.24 -1.47; N -1.05 1.33 1.34; N -1.05 1.33 -1.34; V 0.33 2.32 0.00; N 1.58 1.30 1.31; N 1.58 1.30 -1.31; V 0.30 -2.74 0.00; V -1.08 -0.32 2.62; V -1.08 -0.32 -2.62; N -2.47 -1.12 1.38; N -2.47 -1.12 -1.38; V 1.68 -0.32 2.58; V 1.68 -0.32 -2.58; V -2.42 2.09 0.00; V 0.30 2.09 2.64; V 0.30 2.09 -2.64"}, "path": {"about": "Energies here are r²SCAN's with the quicker settings, over form A, which is the lowest with the final ones. These hops can be repeated without end, and each round advances the guest by 2.73 Å along [1 0 0] on average.", "forms": {"A": {"energy, eV": 0.0, "form": "The guest is on a site of V, 0.15 Å from its centre. Empty site: V (2.5 Å from the guest)."}, "B": {"energy, eV": 0.64, "form": "The guest is on a site of V, 0.01 Å from its centre. Empty site: V (3.8 Å from the guest)."}, "C": {"energy, eV": 0.32, "form": "The guest is on a site of V, 0.07 Å from its centre. Empty site: V (2.7 Å from the guest)."}}, "hops": [{"from": "A", "to": "B", "in which": "an atom of V moves 2.7 Å", "top, eV": 2.85}, {"from": "B", "to": "C", "in which": "an atom of V moves 2.41 Å", "top, eV": 2.96}, {"from": "C", "to": "C", "in which": "the guest moves 2.6 Å", "top, eV": 3.11}, {"from": "C", "to": "B", "in which": "an atom of V moves 2.41 Å", "top, eV": 2.96}, {"from": "B", "to": "A", "in which": "an atom of V moves 2.7 Å", "top, eV": 2.85}]}, "run_times": ["r²SCAN relaxation of the perfect supercell, in our DFT code (128 atoms): 50 s on 16 vCPUs (AMD EPYC).", "r²SCAN single points at the full cutoff, on the fine mesh with a search for lower electronic states, and on the coarse mesh, in our DFT code, 2 runs (127 to 128 atoms): 379 to 614 s each on 32 vCPUs (AMD EPYC).", "single points in PBEsol, RPBE, optB86b-vdW, in our DFT code, 2 runs (127 to 128 atoms): 97 to 128 s each on 8 vCPUs (AMD EPYC).", "relaxations of a reference crystal or molecule in each functional, in our DFT code, 8 runs (1 to 2 atoms): 5 to 26 s each on 8 vCPUs (AMD EPYC).", "a search for forms and paths with the learned potential PET-OMat-S 1.0, which only proposes structures (127 atoms): 442 s on 8 vCPUs (AMD EPYC).", "a stretch of the search for the lowest path, which is many r²SCAN relaxations and elastic bands, in our DFT code (127 atoms): 241 s on one H100.", "r²SCAN single points at the full cutoff, on the fine mesh with a search for lower electronic states, and on the coarse mesh, in our DFT code, 6 runs (127 to 128 atoms): 38 to 89 s each on one H100.", "single points in PBEsol, RPBE, optB86b-vdW, in our DFT code, 2 runs (127 to 128 atoms): 13 to 103 s each on one H100.", "a search for single sites' forms with the learned potential PET-OMat-S 1.0, which only proposes structures, 2 runs (127 to 128 atoms): 63 to 734 s each on 4 vCPUs (AMD EPYC).", "r²SCAN relaxations of one site, in our DFT code, 2 runs (127 to 128 atoms): 66 to 135 s each on 8 vCPUs (AMD EPYC)."]}